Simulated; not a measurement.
{"formula": "TiRhIr", "space_group": "P6_3/mmc", "property": "orbital make-up of the electronic states", "method": {"name": "r²SCAN, with Löwdin's projections of the states", "program": "our DFT code", "known_error": "In our tests on 61 crystals, our DFT code and VASP agreed within 0.05 eV on a centre and 1 point on a share nine times in ten, but another choice of orbitals often changes a share by 10 to 60% of itself, and typically moves a centre by 0.1 eV, or by 0.3 for an early metal's d and 0.7 for a metal's p."}, "notes": ["Our DFT code projects the states on free atoms' orbitals, made orthogonal by Löwdin's method, and our own script averages over energy, so counts and shares are approximate.", "A shell's centre is the mean energy of the middle 80% of its filled states, over all its element's atoms, and its marks are the means around their 10% and 90% points. Its count includes its share of the bonds, so a formally empty shell has one too.", "Energies are from the Fermi level, and states are counted down to −12 eV, or −17 for Ti 3d. A shell may have gaps between its marks, so its centre is a mean and needn't be a level. Weight in a distant band can pull a mark far out, and the centre too.", "Densities of states are of both spins, and are converged to about 5%, except beside narrow peaks and in dips. Those at the Fermi level are averaged over about 0.1 eV, so beside a steep edge they take in its tail.", "The rest of the states lies in shells that aren't named, such as most elements' outer s, or in no orbital, as between the atoms. Most metals' empty p shells aren't projected on, so their neighbours' counts and shares take in part of that weight.", "These states are calculated without spin–orbit coupling, which would split Ir 5d."], "values": {"filled_shells": {"Ti 3d": {"electrons_per_atom": 2.8, "centre_eV": -2.69, "lower_mark_eV": -5.4, "upper_mark_eV": -0.6}, "Rh 4d": {"electrons_per_atom": 8.3, "centre_eV": -3.19, "lower_mark_eV": -5.3, "upper_mark_eV": -1.2}, "Ir 5d": {"electrons_per_atom": 8.0, "centre_eV": -3.26, "lower_mark_eV": -5.4, "upper_mark_eV": -1.1}}, "states_at_the_fermi_level_per_eV_per_atom": 0.49, "mean_states_per_eV_per_atom_in_ranges_from_the_fermi_level": {"−1.5 to 0 eV": 0.84, "−0.3 to 0 eV": 0.44, "0 to 0.3 eV": 0.63, "0 to 1.5 eV": 0.73}, "shares_at_the_fermi_level_percent": {"Ti 3d": 31, "Ir 5d": 24, "Rh 4d": 23, "the rest": 22}, "states_at_the_fermi_level_per_eV_per_atom_of_its_element": {"Ti 3d": 0.45, "Rh 4d": 0.34, "Ir 5d": 0.35}}, "structure": {"cell": {"a": 4.298, "c": 5.369}, "sites": [["Ti", "2c", "1/3", "2/3", 0.25], ["Rh", "2d", "1/3", "2/3", 0.75], ["Ir", "2a", 0, 0, 0]], "relaxed_in": "r²SCAN", "starting_structure": "a calculated one from the Alexandria database"}, "ground_state": {"method": "r²SCAN", "program": "our DFT code", "energy_above_hull_meV_per_atom": 48, "magnetic_order": "none"}, "notes_on_the_results": {"notes": ["Within 1.5 eV of the Fermi level the density of states, per eV and atom and averaged over about 0.1 eV, is highest (1.63) at the lower end of that range. Within 1.5 eV of the Fermi level it is lowest (0.29) at +1.05 eV."]}, "run_times": {"this_property": ["Our DFT code, r²SCAN single point with density of states (6 atoms, 700 k-points, 3,888-point k-mesh for the density of states): 25 s on 4 vCPUs (AMD EPYC)."]}}